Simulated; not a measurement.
{"formula": "TbIr4B4", "space_group": "P4_2/n", "property": "Bader charges", "method": {"name": "r²SCAN, with Bader's analysis of the density", "program": "our DFT code", "known_error": "In our tests on ten compounds of lanthanides with 4f in the core, our DFT code's charge on the lanthanide was 0.03 to 0.08 e higher than VASP's, and no other element's differed by more."}, "notes": ["A Bader charge is not an oxidation state: in a salt it's usually smaller, and in an alloy it also counts how the atoms share the space.", "Our own script averages the atoms' charges, and gives any maximum of the density on a bond between two like atoms of a non-metal or metalloid to those atoms.", "Electrons between the atoms, as in an electride, count as an atom's unless the density has a maximum there.", "The values leave out spin–orbit coupling.", "The remaining notes are on the crystal's structure and ground state.", "Tb is calculated as trivalent, with its 4f electrons held in the core, so their moment and levels are left out. Its PAW file is pslibrary's, regenerated with an added f projector that was set by agreement with VASP.", "The ground state's values with spin–orbit coupling are our DFT code's without it, plus the changes that VASP finds in r²SCAN, since our DFT code can't add it with our PAW files that hold 4f electrons in the core."], "values": {"mean_charges_e": {"Tb": 1.8, "Ir": -0.61, "B": 0.16}, "mean_basin_volumes_Å3": {"Tb": 16.0, "Ir": 17.5, "B": 7.1}}, "structure": {"origin_choice": 2, "cell": {"a": 7.604, "c": 3.962}, "sites": [["Tb", "2a", 0.25, 0.25, 0.25], ["Ir", "8g", 0.0895, 0.6408, 0.1381], ["B", "8g", 0.0273, 0.9072, 0.1399]], "relaxed_in": "r²SCAN", "starting_structure": "a calculated one from the Materials Project"}, "ground_state": {"method": "r²SCAN", "program": "our DFT code", "energy_above_hull_meV_per_atom": 0, "magnetic_order_without_4f_moments": "none"}, "run_times": {"this_property": ["Our DFT code, r²SCAN single point with Bader charges (18 atoms, 400 k-points): 28 s on 16 vCPUs (AMD EPYC)."]}}